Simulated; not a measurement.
{"material": "amorphous SiO₂/largely crystalline HfO₂ with an oxide layer of 50% Ge and 50% Lu, at 10.9×10¹⁴ cations/cm²", "family": "thinner and thicker dipole layers between amorphous silica and largely crystalline hafnia", "design": {"dopant": "Ge", "codopant": "Lu", "share": 50, "cations": 12}, "added_cations_1e14_per_cm2": {"Ge": 5.44, "Lu": 5.44}, "method": "Learned potentials made this structure. NEP89 quenched the two films, and PET-MAD relaxed them, and then, with every mass set to 25 u, melted the middle of the stack at 5000 K, held it at 3200 K for 4.5 ps, cooled it to 1400 K in 9 ps and then to 100 K, and relaxed it. r²SCAN at 500 eV (PAW, Γ point, dipole correction) then relaxed it for up to 12 steps, towards 0.12 eV/Å. Atoms tagged 0 stayed where the potentials put them, and those tagged 2 moved as one body. The undoped stacks' and crystalline oxides' values were calculated beforehand in the DFT code, with the same PAW files. A threshold shift is the vacuum step of a blank, which is the same stack with a layer of HfO₂, less this stack's. The blank's layer has as many cations as this one. What HSE06 adds to the blank is taken from a blank with eight. No cell was tested for whether bonds still join the silica to the hafnia.", "check_against_measurements": "At this dose the method failed its check. With La, Al and Y, mean shifts from the blank were 0.37 V off, where predicting no shift gives 0.29, though the three came out in the measured order. From the stack with no layer, which wasn't the check's zero, they were 0.20 V off. The measured values were interpolated or scaled from other doses, and the other elements and quantities are unchecked at this one. No measured shift was compared for Ge. No measured shift was compared for Lu.", "limits": "There is no silicon channel, gate metal or fixed charge, and the layer was put at the interface by hand. The potentials have no explicit long-range electrostatics. PET-MAD's energies favour large dipoles more than r²SCAN's do, so it probably exaggerates differences between layers. The slab's free faces can set its gap. The melt's height is fixed by an assumed volume for each oxide, which the added thickness mostly repeats.", "note": "This is one small glass. Its step scatters from glass to glass by 0.6 to 1.2 V, depending on the layer, so only the mean of many is a prediction. A state's shares are as the DFT code divides it among the atoms, and another division would give other shares.", "zero_of_the_shifts": "The blank only adds HfO₂ to HfO₂, which should shift nothing, yet its vacuum step lies 0.41 ± 0.05 V from that of the stack with no layer, for an unknown cause. So the zero of these shifts is unsure by about that much, and those from the blank were mostly more negative than the measured ones. This layer's mean shift is negative from the blank and positive from the stack with no layer, so the calculation doesn't show which way it moves a threshold.", "threshold_shift_of_all_cells_V": {"mean": -0.181, "standard_error": 0.082, "cells": 127, "mean_from_the_stack_with_no_layer": 0.219}, "r2SCAN": {"vacuum_step_hafnia_less_silica_eV": -1.199, "slab_gap_eV": 3.534, "highest_filled_state_shares": {"O": 0.95, "Si": 0.0, "Hf": 0.04, "Ge": 0.01, "Lu": 0.0}, "lowest_empty_state_shares": {"O": 0.56, "Si": 0.03, "Hf": 0.2, "Ge": 0.17, "Lu": 0.03}, "threshold_shift_V": 0.13, "largest_force_left_eV_per_angstrom": 0.105, "dopants": {"Ge": {"effective_coordination_number": 3.93, "oxygen_bond_angstrom": 1.763, "share_of_its_oxygens_on_Si": 0.32, "share_of_its_oxygens_on_Hf": 0.45}, "Lu": {"effective_coordination_number": 5.15, "oxygen_bond_angstrom": 2.195, "share_of_its_oxygens_on_Si": 0.38, "share_of_its_oxygens_on_Hf": 0.5}}, "Si_O_Si_bridges": 39, "oxygens_on_one_Si": 18, "O_O_bonds": 0}, "HSE06_on_that_structure": {"vacuum_step_hafnia_less_silica_eV": -1.292, "slab_gap_eV": 4.631}, "structure_from_the_learned_potentials": {"cell_angstrom": [10.5, 10.5, 30.0], "elements": "O O Si O Si O Si O O O O Si O Si O O Si O O O O O O Si O O O O Si O O O Si Si Si O O Si O O Si O Si O O Si Si O O Si O Si Si O Si Si O O O O O O O O O O O Si O O Si Si O O Hf Hf O O O Hf Hf O O O O Hf Hf O Hf O Hf Hf O O O O O O O Hf Hf O O O O O O O O O Hf Hf O O O Hf Hf O O Hf O Hf O O O O Hf O Hf Hf O Hf Hf O O O O O Hf O Hf O O O O O O Ge O O O O Lu Ge Ge Ge Ge O O O O O Lu Lu Lu O O O O O Lu O Lu O O Ge O", "tags": "000011001110110101010000001100001000010110110011101011110100011001001010111221221112122122212111212211112111122112121222212221112221122212121221111111111111111111111111111111111", "positions_angstrom": [[2.664, 7.051, 7.331], [5.564, 3.476, 7.802], [6.219, 0.589, 6.832], [2.446, 10.055, 8.742], [3.768, 6.867, 11.444], [8.725, 1.905, 10.519], [6.163, 3.412, 6.302], [1.375, 8.033, 5.298], [3.17, 2.86, 12.458], [6.703, 6.56, 9.771], [9.336, 6.795, 9.763], [8.824, 4.387, 7.12], [5.367, 6.869, 11.892], [5.736, 10.288, 11.067], [7.292, 1.156, 7.944], [2.93, 5.589, 11.99], [5.41, 6.345, 5.808], [3.695, 6.953, 9.801], [6.736, 7.254, 5.499], [5.275, 4.757, 14.123], [0.376, 8.959, 7.549], [8.032, 5.595, 7.8], [9.531, 3.603, 8.36], [0.558, 3.048, 8.382], [3.46, 4.846, 8.38], [6.916, 9.828, 6.098], [4.55, 0.924, 11.023], [9.6, 0.073, 9.016], [0.179, 8.973, 5.951], [4.008, 6.889, 5.114], [3.392, 2.081, 8.402], [5.607, 4.732, 5.484], [4.489, 2.475, 11.564], [7.649, 8.38, 6.29], [3.836, 6.4, 8.258], [9.908, 4.815, 5.979], [5.872, 1.86, 5.835], [9.163, 1.52, 12.049], [5.21, 6.528, 7.407], [0.325, 8.806, 10.197], [5.722, 5.487, 18.072], [7.77, 8.082, 7.9], [6.376, 7.68, 10.889], [8.174, 1.416, 13.311], [9.162, 8.438, 5.652], [3.307, 0.58, 7.78], [7.982, 6.777, 8.827], [10.206, 2.768, 12.391], [0.684, 4.754, 13.665], [0.934, 4.253, 5.874], [5.789, 2.521, 12.577], [4.21, 3.451, 8.666], [8.191, 0.855, 9.33], [6.008, 9.909, 12.596], [0.612, 9.769, 8.902], [3.506, 10.312, 16.307], [0.987, 2.714, 5.252], [4.575, 3.442, 10.268], [1.383, 4.032, 7.403], [1.86, 5.415, 5.24], [4.829, 0.07, 7.528], [1.138, 3.098, 9.852], [7.057, 0.204, 10.258], [2.594, 0.757, 6.325], [7.766, 3.491, 6.32], [5.791, 6.902, 17.301], [0.278, 0.039, 5.445], [2.464, 6.873, 5.711], [5.419, 8.873, 10.327], [0.528, 1.597, 7.634], [9.524, 8.0, 10.854], [1.073, 1.298, 6.104], [6.133, 6.968, 21.352], [8.654, 2.191, 19.518], [7.574, 5.5, 21.008], [2.494, 8.775, 24.465], [1.024, 8.778, 23.072], [2.724, 6.785, 14.882], [8.995, 8.786, 22.864], [2.496, 1.774, 24.465], [7.107, 8.768, 21.028], [0.656, 7.187, 21.216], [8.16, 10.489, 20.611], [1.349, 0.027, 24.886], [6.405, 2.323, 15.083], [2.495, 5.272, 24.463], [10.412, 3.525, 23.349], [7.063, 5.14, 18.992], [7.749, 5.277, 24.449], [3.793, 7.024, 24.835], [5.158, 7.026, 23.359], [1.655, 1.912, 20.943], [3.792, 0.025, 24.84], [9.435, 5.223, 19.904], [4.287, 9.678, 17.569], [1.917, 0.058, 16.588], [8.995, 1.776, 22.867], [4.137, 1.281, 15.976], [1.027, 5.274, 23.066], [5.156, 0.026, 23.362], [0.893, 5.227, 20.513], [5.608, 10.471, 21.277], [3.299, 1.175, 20.229], [0.37, 7.607, 16.757], [3.741, 8.78, 22.879], [5.134, 3.171, 20.971], [8.375, 8.428, 17.573], [7.519, 3.594, 21.34], [0.899, 1.511, 19.156], [6.271, 8.777, 23.066], [5.159, 3.525, 23.359], [8.867, 3.878, 18.248], [0.256, 3.434, 21.307], [6.273, 1.774, 23.073], [7.725, 2.64, 17.157], [10.414, 7.026, 23.348], [9.579, 7.108, 18.572], [9.046, 7.029, 24.817], [6.602, 0.024, 24.884], [7.748, 8.777, 24.451], [8.999, 5.278, 22.864], [6.471, 8.748, 17.355], [1.348, 3.526, 24.886], [9.044, 0.029, 24.828], [3.745, 1.773, 22.879], [10.048, 2.629, 15.281], [9.693, 0.474, 19.319], [0.53, 10.462, 21.198], [7.75, 1.775, 24.455], [10.41, 0.029, 23.352], [3.793, 3.521, 24.835], [4.348, 10.163, 19.679], [6.941, 1.805, 20.701], [6.273, 5.277, 23.065], [6.604, 3.529, 24.88], [1.351, 7.023, 24.88], [5.616, 4.293, 17.001], [9.043, 3.527, 24.82], [0.179, 9.44, 16.345], [3.745, 5.272, 22.879], [5.654, 2.351, 17.146], [1.027, 1.777, 23.07], [6.604, 7.028, 24.879], [2.83, 8.924, 20.154], [9.615, 0.367, 17.285], [10.067, 7.862, 12.409], [3.134, 8.177, 12.295], [6.501, 3.62, 13.85], [8.147, 4.27, 13.758], [1.061, 6.113, 18.747], [9.403, 9.762, 14.77], [10.101, 0.142, 12.087], [3.211, 4.811, 14.198], [1.169, 8.814, 20.6], [10.238, 9.375, 13.27], [9.834, 3.667, 13.917], [4.075, 3.701, 19.704], [5.929, 1.367, 18.934], [8.412, 7.457, 20.268], [4.462, 5.332, 19.117], [9.217, 5.621, 17.221], [7.909, 8.289, 11.197], [1.866, 2.4, 17.215], [0.882, 5.466, 16.678], [8.411, 1.269, 15.572], [6.092, 8.965, 19.286], [2.45, 3.836, 20.363], [2.33, 4.035, 15.963], [0.297, 3.653, 17.822], [3.795, 2.785, 18.198], [5.571, 0.509, 14.227], [3.805, 9.49, 14.878], [1.518, 3.928, 11.669], [1.238, 9.159, 14.244], [6.612, 10.269, 15.944], [2.772, 8.245, 14.001], [0.107, 8.966, 19.144]]}, "structure_after_r2SCAN": {"cell_angstrom": [10.5, 10.5, 30.0], "elements": "O O Si O Si O Si O O O O Si O Si O O Si O O O O O O Si O O O O Si O O O Si Si Si O O Si O O Si O Si O O Si Si O O Si O Si Si O Si Si O O O O O O O O O O O Si O O Si Si O O Hf Hf O O O Hf Hf O O O O Hf Hf O Hf O Hf Hf O O O O O O O Hf Hf O O O O O O O O O Hf Hf O O O Hf Hf O O Hf O Hf O O O O Hf O Hf Hf O Hf Hf O O O O O Hf O Hf O O O O O O Ge O O O O Lu Ge Ge Ge Ge O O O O O Lu Lu Lu O O O O O Lu O Lu O O Ge O", "tags": "000011001110110101010000001100001000010110110011101011110100011001001010111221221112122122212111212211112111122112121222212221112221122212121221111111111111111111111111111111111", "positions_angstrom": [[2.664, 7.051, 7.331], [5.564, 3.476, 7.802], [6.219, 0.589, 6.832], [2.446, 10.055, 8.742], [3.871, 7.002, 11.364], [8.889, 1.948, 10.424], [6.163, 3.412, 6.302], [1.375, 8.033, 5.298], [3.342, 2.974, 12.475], [6.782, 6.586, 9.799], [9.401, 6.822, 9.756], [8.824, 4.387, 7.12], [5.444, 7.037, 11.854], [5.763, 10.335, 10.992], [7.292, 1.156, 7.944], [3.1, 5.681, 11.875], [5.41, 6.345, 5.808], [3.76, 7.053, 9.737], [6.736, 7.254, 5.499], [5.61, 4.935, 13.838], [0.376, 8.959, 7.549], [8.032, 5.595, 7.8], [9.531, 3.603, 8.36], [0.558, 3.048, 8.382], [3.46, 4.846, 8.38], [6.916, 9.828, 6.098], [4.562, 0.956, 11.023], [9.604, 0.031, 8.999], [0.179, 8.973, 5.951], [4.008, 6.889, 5.114], [3.392, 2.081, 8.402], [5.607, 4.732, 5.484], [4.595, 2.509, 11.542], [7.649, 8.38, 6.29], [3.836, 6.4, 8.258], [9.908, 4.815, 5.979], [5.872, 1.86, 5.835], [9.38, 1.589, 11.94], [5.21, 6.528, 7.407], [0.407, 8.816, 10.185], [6.237, 5.711, 17.815], [7.77, 8.082, 7.9], [6.472, 7.788, 10.836], [8.352, 1.45, 13.175], [9.162, 8.438, 5.652], [3.307, 0.58, 7.78], [8.04, 6.785, 8.827], [10.403, 2.852, 12.272], [0.854, 4.978, 13.426], [0.934, 4.253, 5.874], [5.965, 2.557, 12.452], [4.21, 3.451, 8.666], [8.241, 0.89, 9.309], [6.031, 9.859, 12.49], [0.648, 9.773, 8.89], [3.883, 10.436, 16.142], [0.987, 2.714, 5.252], [4.609, 3.475, 10.246], [1.383, 4.032, 7.403], [1.86, 5.415, 5.24], [4.829, 0.07, 7.528], [1.202, 3.085, 9.818], [7.085, 0.394, 10.3], [2.594, 0.757, 6.325], [7.766, 3.491, 6.32], [6.376, 7.123, 17.053], [0.278, 0.039, 5.445], [2.464, 6.873, 5.711], [5.541, 8.955, 10.162], [0.528, 1.597, 7.634], [9.597, 8.042, 10.839], [1.073, 1.298, 6.104], [6.682, 7.211, 21.081], [9.147, 2.459, 19.29], [8.098, 5.712, 20.741], [3.059, 9.014, 24.191], [1.589, 9.018, 22.797], [2.99, 6.862, 14.713], [9.56, 9.026, 22.59], [3.061, 2.013, 24.19], [7.683, 9.003, 20.773], [1.148, 7.437, 20.904], [8.696, 10.748, 20.393], [1.914, 0.266, 24.611], [6.764, 2.53, 14.901], [3.06, 5.511, 24.188], [10.977, 3.764, 23.075], [7.568, 5.325, 18.734], [8.314, 5.516, 24.175], [4.358, 7.263, 24.56], [5.723, 7.265, 23.085], [2.246, 2.16, 20.715], [4.357, 0.264, 24.566], [9.941, 5.428, 19.629], [4.744, 9.831, 17.366], [2.303, 0.203, 16.455], [9.56, 2.015, 22.593], [4.529, 1.4, 15.782], [1.592, 5.513, 22.792], [5.721, 0.265, 23.087], [1.395, 5.441, 20.255], [6.151, 10.691, 21.017], [3.831, 1.362, 19.951], [0.907, 7.767, 16.542], [4.306, 9.019, 22.605], [5.657, 3.421, 20.694], [9.016, 8.688, 17.225], [8.021, 3.826, 21.127], [1.43, 1.798, 18.962], [6.836, 9.016, 22.791], [5.724, 3.764, 23.084], [9.338, 4.076, 17.956], [0.789, 3.653, 21.044], [6.838, 2.013, 22.798], [8.098, 2.858, 16.974], [10.979, 7.265, 23.073], [10.138, 7.271, 18.313], [9.611, 7.268, 24.543], [7.167, 0.263, 24.609], [8.313, 9.016, 24.176], [9.564, 5.517, 22.59], [7.062, 8.953, 17.111], [1.913, 3.765, 24.611], [9.609, 0.268, 24.553], [4.31, 2.012, 22.604], [10.245, 2.953, 15.106], [10.216, 0.778, 19.128], [1.076, 10.68, 20.926], [8.315, 2.014, 24.18], [10.975, 0.268, 23.078], [4.358, 3.76, 24.56], [4.897, 10.366, 19.417], [7.438, 2.044, 20.442], [6.838, 5.516, 22.79], [7.168, 3.768, 24.606], [1.916, 7.262, 24.606], [6.053, 4.528, 16.751], [9.608, 3.766, 24.546], [0.49, 9.59, 16.272], [4.31, 5.511, 22.604], [6.048, 2.573, 16.928], [1.592, 2.016, 22.796], [7.169, 7.267, 24.604], [3.359, 9.118, 19.883], [10.054, 0.695, 17.129], [10.13, 7.96, 12.404], [3.211, 8.299, 12.166], [6.775, 3.741, 13.61], [8.364, 4.442, 13.351], [1.577, 6.264, 18.478], [9.72, 9.955, 14.684], [10.362, 0.249, 11.989], [3.574, 4.918, 13.959], [1.692, 9.053, 20.277], [10.497, 9.488, 13.183], [10.022, 3.896, 13.696], [4.59, 3.994, 19.454], [6.388, 1.57, 18.692], [8.942, 7.694, 19.961], [4.99, 5.619, 18.882], [9.69, 5.84, 16.951], [7.998, 8.402, 11.123], [2.323, 2.539, 17.011], [1.358, 5.649, 16.355], [8.788, 1.45, 15.435], [6.701, 9.229, 19.011], [2.996, 4.1, 20.171], [2.737, 4.123, 15.685], [0.754, 3.838, 17.535], [4.247, 3.061, 17.976], [5.984, 0.652, 14.053], [4.123, 9.568, 14.74], [1.7, 4.019, 11.56], [1.513, 9.293, 14.126], [7.054, 10.48, 15.773], [3.031, 8.375, 13.903], [0.631, 9.229, 18.816]]}, "run_times": ["melt and quench of 2 cells with the learned potential PET-MAD, 64 runs (177 atoms): 4,263 to 6,006 s each on 4 vCPUs (AMD EPYC).", "r²SCAN relaxation, 127 runs (177 atoms): 154 to 1,325 s each on 16 vCPUs (AMD EPYC, Intel Xeon).", "HSE06 single point, 4 runs (177 atoms): 616 to 988 s each on 16 vCPUs (AMD EPYC, Intel Xeon).", "r²SCAN relaxation (177 atoms): 655 s on 16 vCPUs (Intel Xeon)."]}